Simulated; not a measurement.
{"formula": "LiSr3As2H", "space_group": "Pnma", "property": "phonon spectrum", "method": {"name": "harmonic phonons by finite displacements in r²SCAN", "program": "The DFT code for the forces and phonopy 4.13 for the interpolation, with our own scripts for the force constants and sums", "known_error": "In our tests of r²SCAN on insulators without moments, the highest optical frequency at Γ, without any longitudinal shift, was typically 1.3% from the measured one (91 crystals) and the entropy at 298 K 1.2% (62), with nine in ten within about 6 and 4%, but one soft polar mode was 30% too low."}, "notes": ["The force constants are from frozen waves at 8 distinct wavevectors, on a superlattice that is at least 8 Å across.", "The LO–TO splitting is from Born charges and ε∞ found by perturbation theory with r²SCAN.", "On a superlattice under 10 Å across the displacements may be off by 5% or more, since it has few of the long waves on which they rest.", "The sums over the modes are given whether or not the crystal survives to each temperature, and leave out anharmonicity and thermal expansion.", "An instability between the calculated wavevectors could be missed, as could a weak one to a uniform strain.", "The Debye temperature is that of a Debye spectrum with the same mean frequency, and can lie far from the usual one, which rests on the sound waves.", "The dispersion's lines are in the reciprocal axes of the conventional cell, and run from Γ up to the wave that doubles the primitive cell. A point with * is interpolated, which is least sure for the lowest branches, and can make a real mode imaginary. At ζ = 0 the longitudinal modes have their shift for that direction. On a superlattice under 10 Å across, a low mode with * can be off by half or more, as one was in our test of HfVGe.", "Wavevectors q are in the reciprocal axes of the conventional cell.", "The remaining notes are on the crystal's structure and ground state.", "The gap in r²SCAN is typically 20 to 30% too narrow, by our tests."], "values": {"has_imaginary_modes": false, "highest_frequency_cm-1": 918, "optical_frequencies_at_gamma_cm-1": [58, 62, 62, 62, 66, 68, 71, 72, 73, 73, 83, 84, 85, 86, 86, 88, 93, 94, 96, 98, 102, 103, 105, 106, 109, 110, 113, 114, 117, 119, 120, 120, 120, 120, 121, 123, 127, 127, 129, 131, 131, 131, 132, 133, 134, 136, 138, 144, 149, 150, 158, 158, 160, 161, 166, 168, 177, 304, 305, 306, 308, 356, 357, 358, 359, 387, 388, 388, 388, 722, 730, 747, 772, 847, 849, 850, 850, 878, 881, 905, 918], "frequencies_at_zone_boundary_cm-1": {"q = (0, 0, 1/2)": [36, 36, 36, 36, 51, 51, 66, 66, 71, 71, 73, 73, 73, 73, 85, 85, 86, 86, 91, 91, 92, 92, 98, 98, 104, 104, 112, 112, 113, 113, 119, 119, 119, 119, 120, 120, 121, 121, 126, 126, 130, 130, 132, 132, 132, 132, 136, 136, 142, 142, 148, 148, 156, 156, 159, 159, 171, 171, 174, 174, 305, 305, 308, 308, 357, 357, 359, 359, 387, 387, 388, 388, 727, 727, 774, 774, 848, 848, 850, 850, 892, 892, 911, 911], "q = (1/2, 0, 0)": [38, 38, 38, 38, 62, 62, 63, 63, 64, 64, 76, 76, 78, 78, 80, 80, 86, 86, 92, 92, 92, 92, 100, 100, 104, 104, 104, 104, 112, 112, 116, 116, 119, 119, 120, 120, 121, 121, 124, 124, 129, 129, 132, 132, 133, 133, 138, 138, 142, 142, 148, 148, 151, 151, 158, 158, 171, 171, 182, 182, 306, 306, 307, 307, 357, 357, 361, 361, 387, 387, 388, 388, 735, 735, 764, 764, 848, 848, 850, 850, 880, 880, 918, 918], "q = (1/2, 0, 1/2)": [46, 46, 48, 48, 50, 50, 50, 50, 75, 75, 75, 75, 81, 81, 84, 84, 85, 85, 88, 88, 94, 94, 95, 95, 97, 97, 100, 100, 116, 116, 119, 119, 119, 119, 120, 120, 121, 121, 128, 128, 129, 129, 132, 132, 134, 134, 135, 135, 144, 144, 148, 148, 152, 152, 153, 153, 176, 176, 177, 177, 305, 305, 308, 308, 358, 358, 360, 360, 387, 387, 388, 388, 737, 737, 764, 764, 849, 849, 849, 849, 892, 892, 909, 909], "q = (0, 1/2, 0)": [62, 62, 73, 73, 83, 83, 84, 84, 88, 88, 90, 90, 92, 92, 95, 95, 98, 98, 99, 99, 106, 106, 107, 107, 109, 109, 110, 110, 112, 112, 115, 115, 118, 118, 119, 119, 128, 128, 128, 128, 130, 130, 135, 135, 137, 137, 142, 142, 143, 143, 144, 144, 150, 150, 153, 153, 157, 157, 162, 162, 308, 308, 310, 310, 349, 349, 350, 350, 397, 397, 397, 397, 723, 723, 730, 730, 870, 870, 875, 875, 885, 885, 892, 892], "q = (0, 1/2, 1/2)": [66, 66, 70, 70, 83, 83, 85, 85, 87, 87, 88, 88, 93, 93, 96, 96, 98, 98, 101, 101, 104, 104, 104, 104, 108, 108, 111, 111, 114, 114, 119, 119, 120, 120, 121, 121, 121, 121, 129, 129, 129, 129, 135, 135, 137, 137, 140, 140, 145, 145, 146, 146, 150, 150, 151, 151, 159, 159, 162, 162, 309, 309, 309, 309, 349, 349, 350, 350, 397, 397, 397, 397, 723, 723, 731, 731, 873, 873, 876, 876, 881, 881, 893, 893], "q = (1/2, 1/2, 0)": [67, 67, 67, 67, 84, 84, 84, 84, 85, 85, 85, 85, 94, 94, 94, 94, 101, 101, 101, 101, 105, 105, 105, 105, 110, 110, 110, 110, 115, 115, 115, 115, 118, 118, 118, 118, 127, 127, 127, 127, 133, 133, 133, 133, 142, 142, 142, 142, 145, 145, 145, 145, 149, 149, 149, 149, 158, 158, 158, 158, 309, 309, 309, 309, 350, 350, 350, 350, 397, 397, 397, 397, 726, 726, 726, 726, 873, 873, 873, 873, 888, 888, 888, 888], "q = (1/2, 1/2, 1/2)": [68, 68, 68, 68, 82, 82, 82, 82, 86, 86, 86, 86, 94, 94, 94, 94, 98, 98, 98, 98, 105, 105, 105, 105, 114, 114, 114, 114, 115, 115, 115, 115, 119, 119, 119, 119, 126, 126, 126, 126, 132, 132, 132, 132, 141, 141, 141, 141, 144, 144, 144, 144, 155, 155, 155, 155, 155, 155, 155, 155, 309, 309, 309, 309, 350, 350, 350, 350, 397, 397, 397, 397, 727, 727, 727, 727, 875, 875, 875, 875, 886, 886, 886, 886]}, "dispersion_cm-1": {"(ζ, 0, 0)": {"ζ = 0": [0, 0, 0, 58, 62, 62, 63, 66, 68, 71, 72, 73, 73, 83, 84, 85, 85, 86, 89, 93, 94, 97, 98, 102, 103, 105, 106, 109, 110, 113, 114, 117, 119, 120, 120, 120, 120, 121, 123, 127, 129, 131, 131, 131, 132, 133, 134, 136, 138, 138, 144, 150, 158, 158, 160, 161, 166, 166, 177, 185, 305, 306, 306, 308, 356, 358, 359, 362, 387, 387, 388, 388, 722, 747, 757, 772, 847, 849, 850, 850, 878, 881, 918, 918], "ζ = 1/4*": [20, 20, 32, 53, 54, 60, 61, 67, 69, 70, 73, 74, 78, 82, 82, 85, 85, 87, 88, 92, 93, 95, 99, 100, 101, 104, 105, 107, 110, 111, 117, 118, 119, 119, 120, 120, 120, 121, 123, 128, 129, 130, 130, 132, 132, 133, 136, 137, 138, 141, 143, 149, 153, 157, 158, 159, 169, 170, 179, 184, 306, 306, 306, 308, 356, 358, 360, 362, 387, 388, 388, 388, 726, 744, 759, 770, 847, 848, 850, 850, 879, 881, 918, 918], "ζ = 1/2": [38, 38, 38, 38, 62, 62, 63, 63, 64, 64, 76, 76, 78, 78, 80, 80, 86, 86, 92, 92, 92, 92, 100, 100, 104, 104, 104, 104, 112, 112, 116, 116, 119, 119, 120, 120, 121, 121, 124, 124, 129, 129, 132, 132, 133, 133, 138, 138, 142, 142, 148, 148, 151, 151, 158, 158, 171, 171, 182, 182, 306, 306, 307, 307, 357, 357, 361, 361, 387, 387, 388, 388, 735, 735, 764, 764, 848, 848, 850, 850, 880, 880, 918, 918]}, "(0, ζ, 0)": {"ζ = 0": [0, 0, 0, 58, 62, 62, 62, 66, 68, 71, 72, 73, 73, 83, 84, 85, 85, 86, 89, 93, 94, 96, 98, 102, 103, 105, 106, 110, 111, 113, 114, 117, 119, 120, 120, 120, 120, 121, 123, 127, 127, 131, 131, 131, 132, 133, 134, 136, 138, 144, 149, 150, 158, 158, 160, 161, 166, 168, 177, 177, 304, 305, 306, 308, 356, 357, 358, 359, 387, 387, 388, 393, 722, 730, 747, 772, 849, 850, 850, 878, 881, 882, 905, 918], "ζ = 1/4*": [50, 53, 55, 65, 68, 69, 75, 77, 78, 79, 81, 83, 86, 86, 88, 90, 91, 91, 95, 97, 99, 102, 102, 107, 107, 108, 109, 110, 115, 115, 115, 118, 118, 119, 123, 126, 126, 127, 128, 128, 129, 130, 131, 134, 134, 135, 140, 140, 142, 142, 148, 148, 149, 150, 150, 152, 155, 160, 165, 176, 306, 307, 307, 309, 352, 353, 354, 354, 393, 393, 393, 395, 726, 730, 735, 742, 863, 864, 871, 874, 880, 888, 893, 898], "ζ = 1/2": [62, 62, 73, 73, 83, 83, 84, 84, 88, 88, 90, 90, 92, 92, 95, 95, 98, 98, 99, 99, 106, 106, 107, 107, 109, 109, 110, 110, 112, 112, 115, 115, 118, 118, 119, 119, 128, 128, 128, 128, 130, 130, 135, 135, 137, 137, 142, 142, 143, 143, 144, 144, 150, 150, 153, 153, 157, 157, 162, 162, 308, 308, 310, 310, 349, 349, 350, 350, 397, 397, 397, 397, 723, 723, 730, 730, 870, 870, 875, 875, 885, 885, 892, 892]}, "(0, 0, ζ)": {"ζ = 0": [0, 0, 0, 58, 62, 62, 63, 66, 68, 71, 72, 73, 73, 83, 84, 85, 86, 86, 89, 93, 94, 96, 98, 102, 105, 106, 107, 109, 110, 113, 115, 117, 119, 120, 120, 120, 121, 123, 124, 127, 129, 131, 131, 131, 131, 132, 134, 136, 138, 144, 149, 150, 158, 158, 159, 161, 166, 168, 173, 178, 304, 306, 308, 309, 357, 357, 358, 359, 387, 387, 388, 388, 722, 730, 772, 776, 847, 849, 850, 850, 878, 905, 906, 918], "ζ = 1/4*": [18, 19, 26, 50, 52, 62, 64, 67, 68, 70, 72, 76, 77, 78, 79, 84, 86, 88, 89, 91, 92, 96, 98, 99, 101, 108, 110, 111, 112, 114, 114, 119, 119, 120, 120, 120, 121, 122, 124, 129, 129, 129, 131, 131, 132, 133, 134, 136, 139, 143, 148, 149, 157, 157, 159, 160, 168, 170, 172, 177, 304, 306, 308, 309, 357, 357, 358, 359, 387, 387, 388, 388, 724, 729, 773, 775, 848, 849, 849, 850, 882, 901, 907, 916], "ζ = 1/2": [36, 36, 36, 36, 51, 51, 66, 66, 71, 71, 73, 73, 73, 73, 85, 85, 86, 86, 91, 91, 92, 92, 98, 98, 104, 104, 112, 112, 113, 113, 119, 119, 119, 119, 120, 120, 121, 121, 126, 126, 130, 130, 132, 132, 132, 132, 136, 136, 142, 142, 148, 148, 156, 156, 159, 159, 171, 171, 174, 174, 305, 305, 308, 308, 357, 357, 359, 359, 387, 387, 388, 388, 727, 727, 774, 774, 848, 848, 850, 850, 892, 892, 911, 911]}}, "density_of_states": {"bin_width_cm-1": 50, "percent_of_modes": [2, 23, 38, 8, 0, 0, 5, 9, 0, 0, 0, 0, 0, 0, 4, 1, 0, 8, 1]}, "mean_frequency_cm-1": 249, "mean_frequency_by_element_cm-1": {"Li": 342, "Sr": 109, "As": 124, "H": 827}, "debye_temperature_of_the_mean_frequency_K": 478, "widest_gap_cm-1": 325, "branch_groups": [{"branches": 60, "range_cm-1": [0, 185], "kinetic_energy_percent": {"Sr": 59, "As": 40}}, {"branches": 4, "range_cm-1": [304, 310], "kinetic_energy_percent": {"Li": 94}}, {"branches": 4, "range_cm-1": [349, 362], "kinetic_energy_percent": {"Li": 95}}, {"branches": 4, "range_cm-1": [387, 397], "kinetic_energy_percent": {"Li": 96}}, {"branches": 4, "range_cm-1": [722, 776], "kinetic_energy_percent": {"H": 99}}, {"branches": 8, "range_cm-1": [847, 918], "kinetic_energy_percent": {"H": 99}}], "zero_point_energy_meV_per_atom": 46.4, "vibrational_free_energy_meV_per_atom": {"50 K": 46, "100 K": 42, "200 K": 22, "298 K": -6, "600 K": -134, "1000 K": -361}, "vibrational_entropy_J_per_K_mol_atoms": {"50 K": 4.0, "100 K": 12.1, "200 K": 24.1, "298 K": 32.2, "600 K": 48.0, "1000 K": 60.3}, "isochoric_heat_capacity_J_per_K_mol_atoms": {"50 K": 8.2, "100 K": 14.9, "200 K": 19.3, "298 K": 21.3, "600 K": 23.6, "1000 K": 24.4}, "isochoric_specific_heat_at_298_K_J_per_g_K": 0.354, "mean_on_site_force_constant_N_per_m": {"Li": 50, "Sr": 71, "As": 74, "H": 41}, "rms_displacement_along_one_axis_at_298_K_Å": {"Li": 0.127, "Sr": 0.102, "As": 0.095, "H": 0.159}, "rms_displacement_along_one_axis_at_0_K_Å": {"Li": 0.088, "Sr": 0.045, "As": 0.045, "H": 0.145}, "rms_displacement_by_axis_at_298_K_Å": {"Li": {"a": 0.128, "b": 0.113, "c": 0.138}, "Sr": {"a": 0.097, "b": 0.103, "c": 0.106}, "As": {"a": 0.092, "b": 0.091, "c": 0.103}, "H": {"a": 0.163, "b": 0.154, "c": 0.159}}}, "structure": {"cell": {"a": 12.055, "b": 4.473, "c": 12.619}, "sites": [["Li", "4c", 0.1349, 0.25, 0.1431], ["Sr", "4c", 0.0624, 0.25, 0.3787], ["Sr", "4c", 0.2055, 0.25, 0.702], ["Sr", "4c", 0.3687, 0.25, 0.4399], ["As", "4c", 0.3127, 0.25, 0.0153], ["As", "4c", 0.4751, 0.25, 0.6759], ["H", "4c", 0.2385, 0.25, 0.2763]], "relaxed_in": "r²SCAN", "starting_structure": "a calculated one from the Materials Project"}, "ground_state": {"method": "r²SCAN", "program": "dft", "energy_above_hull_meV_per_atom": 0, "magnetic_order": "none"}, "notes_on_the_results": {"notes": ["The optical frequencies at Γ are without the shift of the longitudinal modes, which takes none above the highest.", "The zone's boundary is listed only where a wave doubles the cell. The softest mode there has 64% of its kinetic energy on Sr and 34% on As, and moves the atoms mostly along b. Sr moves furthest."]}, "run_times": {"this_property": ["r²SCAN single point (28 atoms, 32 k-points): 57 s on 4 vCPUs (Intel Xeon).", "r²SCAN single point, 114 runs: from 15 s (28 atoms, 32 k-points) to 85 s (56 atoms, 16 k-points) on 16 vCPUs (Intel Xeon), summing to 89 min.", "r²SCAN DFPT permittivity and Born charges with their ground state (28 atoms, 24 k-points, further k-points of its own for the field's response): 3.6 min on 16 vCPUs (Intel Xeon).", "phonopy, phonon spectrum and thermal properties from given force constants (28 atoms): 8 s on 4 vCPUs (Intel Xeon).", "phonopy, phonon density of states from given force constants (28 atoms): 2 s on 4 vCPUs (Intel Xeon).", "phonopy, phonon dispersion from given force constants (28 atoms): 2 s on 4 vCPUs (Intel Xeon).", "Together these used 25 vCPU-hours."]}}